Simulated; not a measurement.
{"formula": "Sc5Ni4Ge6", "space_group": "Immm", "property": "plasma frequency and Fermi velocity", "method": {"name": "r²SCAN", "program": "The DFT code and BoltzTraP2 26.3.1", "known_error": "In our tests on 28 metals, its plasma frequencies missed the measured ones by 13% in the median and were mostly too high, most of all in the magnets Fe and FeSn, at 1.7 and 2.6 times the measured."}, "notes": ["BoltzTraP2 interpolated the bands from 1031 irreducible k-points. The sums over the Fermi surface are at 300 K, without spin–orbit coupling. The plasma frequency is Drude's, unscreened. All electrons are taken to have one mean free path λ, which isn't calculated. Correlations that make electrons heavier are left out."], "structure": {"cell": {"a": 3.95, "b": 9.284, "c": 13.197}, "sites": [["Sc", "2a", 0, 0, 0], ["Sc", "4h", 0, 0.1707, 0.5], ["Sc", "4i", 0, 0, 0.2705], ["Ni", "8l", 0, 0.2689, 0.1733], ["Ge", "4j", 0.5, 0, 0.406], ["Ge", "8l", 0, 0.3642, 0.3499]], "relaxed_in": "r²SCAN", "starting_structure": "a calculated one, made by putting other elements into a structure from the Materials Project or the Crystallography Open Database and relaxing it with the learned potential PET-OMat"}, "values": {"plasma_frequency_eV": 1.95, "rms_fermi_velocity_1e5_m_per_s": 2.81, "resistivity_times_mean_free_path_1e-16_ohm_m2": 41.3, "lowest_plasma_frequency_eV": 1.46, "highest_plasma_frequency_eV": 2.6, "resistivity_times_mean_free_path_along_best_axis_1e-16_ohm_m2": 26.6, "resistivity_times_mean_free_path_along_worst_axis_1e-16_ohm_m2": 60.5}, "ground_state": {"method": "r²SCAN", "program": "dft", "energy_above_hull_meV_per_atom": 8, "magnetic_order": "none"}, "notes_on_the_results": {"notes": ["The plasma frequency is 2.60 eV along a, 1.58 along b and 1.46 along c, with a root mean square of 1.95. On their own k-mesh, these sums have 0.30 states per eV and atom at the Fermi level.", "The resistivity times λ is 26.6 × 10⁻¹⁶ Ω m² along a, 54.1 along b and 60.5 along c, with a harmonic mean of 41.3."]}, "run_times": {"this_property": ["r²SCAN single point with band energies, 7 runs (15 atoms, 216 k-points): from 12 s (bands at 60 k-points) to 54 s (bands at 1,031 k-points) on 16 vCPUs (AMD EPYC), summing to 4.2 min.", "BoltzTraP2, band interpolation and Boltzmann transport, 4 runs (15 atoms, 7 bands): from 3 s (60 irreducible k-points) to 7 s (1,031 irreducible k-points) on 4 vCPUs (AMD EPYC), summing to 16 s.", "Together these used 68 vCPU-minutes."]}}